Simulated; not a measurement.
{"formula": "C13H8Br2INO", "space_group": "P-1", "property": "electric field gradients and quadrupole couplings", "method": {"name": "r²SCAN+rVV10", "program": "dft", "known_error": "In our tests on 74 crystals, 83 quadrupole couplings of various elements lay typically 10% from the measured ones, and within 25% four times in five, though small ones can be far off."}, "notes": ["The gradients are for atoms at rest. Vzz is the tensor's principal value of largest size. A coupling is the size of eQVzz/h, for the isotope's tabulated quadrupole moment Q (Stone, IAEA, INDC(NDS)-0833, 2021). A site's number counts its element's sites in the structure's order.", "Spin–orbit coupling is left out, which can move the gradients at and beside I. In our tests it moved some heavy elements' by next to nothing, and Bi's in Bi₂Se₃ by over half.", "Our tests had no ²H, and no ¹⁴N in a molecule. Where water or a CH₃, NH₃ or NH₄ group turns, a measured coupling is an average, and can be far smaller.", "The remaining notes are on the crystal's structure and ground state.", "In a crystal of molecules, the gap in r²SCAN+rVV10 was typically 35 to 45% narrower than by G₀W₀ in our tests."], "caution": "Some of these results are doubtful; see the notes after them.", "structure": {"cell": {"a": 7.775, "b": 8.466, "c": 11.08, "alpha": 86.81, "beta": 74.64, "gamma": 66.83}, "sites": [["C", "2i", 0.0154, 0.1113, 0.162], ["C", "2i", 0.034, 0.6592, 0.6502], ["C", "2i", 0.0716, 0.165, 0.3573], ["C", "2i", 0.0875, 0.7129, 0.844], ["C", "2i", 0.0945, 0.0508, 0.2618], ["C", "2i", 0.1128, 0.5969, 0.7504], ["C", "2i", 0.2652, 0.9595, 0.4703], ["C", "2i", 0.3157, 0.0391, 0.6664], ["C", "2i", 0.348, 0.9124, 0.5752], ["C", "2i", 0.4081, 0.9872, 0.7631], ["C", "2i", 0.4651, 0.7401, 0.5851], ["C", "2i", 0.4539, 0.3057, 0.3152], ["C", "2i", 0.4795, 0.1839, 0.2255], ["H", "2i", 0.0352, 0.0205, 0.0894], ["H", "2i", 0.0522, 0.5705, 0.5764], ["H", "2i", 0.1737, 0.9134, 0.2636], ["H", "2i", 0.1904, 0.4599, 0.755], ["H", "2i", 0.1558, 0.2073, 0.5812], ["H", "2i", 0.3081, 0.8562, 0.3998], ["H", "2i", 0.4112, 0.2208, 0.1492], ["H", "2i", 0.4892, 0.6451, 0.514], ["O", "2i", 0.2042, 0.2029, 0.6591], ["N", "2i", 0.1491, 0.1158, 0.4605], ["I", "2i", 0.2034, 0.6254, 0.9976], ["Br", "2i", 0.3027, 0.5411, 0.2999], ["Br", "2i", 0.3798, 0.1595, 0.8769]], "relaxed_in": "r²SCAN+rVV10", "starting_structure": "a measured one from the Crystallography Open Database"}, "values": {"sites": {"C1": {"Vzz_1e21_V_per_m2": 2.76, "asymmetry": 0.17}, "C2": {"Vzz_1e21_V_per_m2": 2.79, "asymmetry": 0.19}, "C3": {"Vzz_1e21_V_per_m2": -2.55, "asymmetry": 0.35}, "C4": {"Vzz_1e21_V_per_m2": -3.1, "asymmetry": 0.3}, "C5": {"Vzz_1e21_V_per_m2": 2.48, "asymmetry": 0.11}, "C6": {"Vzz_1e21_V_per_m2": 2.98, "asymmetry": 0.28}, "C7": {"Vzz_1e21_V_per_m2": 3.38, "asymmetry": 0.2}, "C8": {"Vzz_1e21_V_per_m2": -2.75, "asymmetry": 0.29}, "C9": {"Vzz_1e21_V_per_m2": 1.45, "asymmetry": 0.39}, "C10": {"Vzz_1e21_V_per_m2": 2.88, "asymmetry": 0.81}, "C11": {"Vzz_1e21_V_per_m2": 2.53, "asymmetry": 0.02}, "C12": {"Vzz_1e21_V_per_m2": 3.24, "asymmetry": 0.83}, "C13": {"Vzz_1e21_V_per_m2": 2.45, "asymmetry": 0.27}, "H1": {"Vzz_1e21_V_per_m2": 2.88, "asymmetry": 0.07, "isotope": "2H", "quadrupole_coupling_size_MHz": 0.199, "highest_NQR_line_MHz": 0.153}, "H2": {"Vzz_1e21_V_per_m2": 2.89, "asymmetry": 0.06, "isotope": "2H", "quadrupole_coupling_size_MHz": 0.2, "highest_NQR_line_MHz": 0.153}, "H3": {"Vzz_1e21_V_per_m2": 2.92, "asymmetry": 0.08, "isotope": "2H", "quadrupole_coupling_size_MHz": 0.202, "highest_NQR_line_MHz": 0.156}, "H4": {"Vzz_1e21_V_per_m2": 2.8, "asymmetry": 0.06, "isotope": "2H", "quadrupole_coupling_size_MHz": 0.193, "highest_NQR_line_MHz": 0.148}, "H5": {"Vzz_1e21_V_per_m2": 1.99, "asymmetry": 0.28, "isotope": "2H", "quadrupole_coupling_size_MHz": 0.138, "highest_NQR_line_MHz": 0.113}, "H6": {"Vzz_1e21_V_per_m2": 2.65, "asymmetry": 0.08, "isotope": "2H", "quadrupole_coupling_size_MHz": 0.183, "highest_NQR_line_MHz": 0.141}, "H7": {"Vzz_1e21_V_per_m2": 2.87, "asymmetry": 0.07, "isotope": "2H", "quadrupole_coupling_size_MHz": 0.198, "highest_NQR_line_MHz": 0.152}, "H8": {"Vzz_1e21_V_per_m2": 2.87, "asymmetry": 0.08, "isotope": "2H", "quadrupole_coupling_size_MHz": 0.198, "highest_NQR_line_MHz": 0.153}, "O": {"Vzz_1e21_V_per_m2": 13.4, "asymmetry": 0.34, "isotope": "17O", "quadrupole_coupling_size_MHz": 8.3, "highest_NQR_line_MHz": 2.44}, "N": {"Vzz_1e21_V_per_m2": -7.71, "asymmetry": 0.01, "isotope": "14N", "quadrupole_coupling_size_MHz": 3.81, "highest_NQR_line_MHz": 2.87}, "I": {"Vzz_1e21_V_per_m2": 107, "asymmetry": 0.06, "isotope": "127I", "quadrupole_coupling_size_MHz": 1778, "highest_NQR_line_MHz": 533}, "Br1": {"Vzz_1e21_V_per_m2": 73.8, "asymmetry": 0.03, "Vzz_axis": "towards a neighbouring C", "isotope": "79Br", "quadrupole_coupling_size_MHz": 551, "highest_NQR_line_MHz": 276}, "Br2": {"Vzz_1e21_V_per_m2": 77.8, "asymmetry": 0.14, "Vzz_axis": "towards a neighbouring C", "isotope": "79Br", "quadrupole_coupling_size_MHz": 581, "highest_NQR_line_MHz": 291}}}, "ground_state": {"method": "r²SCAN+rVV10", "program": "dft", "energy_above_hull_meV_per_atom": 302, "magnetic_order": "none"}, "notes_on_the_results": {"notes": ["By Löwdin's projections, Br1's p orbital along the axis of Vzz holds 1.21 electrons, and the two across it 1.94 each on average; Br2's p orbital along the axis of Vzz holds 1.18 electrons, and the two across it 1.94 each on average. These counts move charge from anions to cations, so they compare only between sites with like neighbours, and to about 0.03 electron. In our tests such counts followed large changes of a gradient, but not always those of about 10%.", "Where the asymmetry is near 1, Vzz's sign and axis say little.", "The remaining notes are on the crystal's structure and ground state.", "Its volume ends 7% smaller than in the measured structure from which it began. The calculation leaves out thermal and zero-point expansion."]}, "run_times": {"this_property": ["r²SCAN+rVV10 single point with electric field gradients (52 atoms, 75 k-points): 44 s on 16 vCPUs (Intel Xeon).", "r²SCAN+rVV10 single point (52 atoms, 75 k-points): 96 s on 16 vCPUs (Intel Xeon).", "Together these used 37 vCPU-minutes."]}}